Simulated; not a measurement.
{"material": "Co(0001) on Pt-ended PtCoO₂(0001) (delafossite structure)", "family": "metal films on metallic oxides", "design": {"metal": "Co(0001)", "substrate": "PtCoO2(0001):Pt"}, "interface": "Co(0001) on Pt-ended PtCoO₂(0001) (delafossite structure)", "metal_structure": "hcp", "model": "A clean film on a clean face, at 0 K. It is strained to a common cell with at least six of its atoms to a layer, and never to a smaller one or a multiple of that, even where the two lattices match, so it usually meets the face at many different sites. The work of adhesion is the work to part them, or twice the metal's surface energy if that is less. The contact angle follows from it by the Young–Dupré equation.", "method": "r²SCAN+rVV10 with PAW at 450 eV, in the DFT code. The learned potential PET-MAD searched for the face's reconstruction and the film's placing, and DFT relaxed the lowest that it found, with the ceramic's lower half held and the film's outer layers rigid. There is no dipole correction. Each material's crystal and surface energy, and an insulator's band edges, were calculated once beforehand, and aren't among this design's timed runs.", "check_against_measurements": {"summary": "No measurement of wetting was found for these crystals, so the values are unchecked. On insulating oxides and halides, the same method's changes were 0.73 J/m² off, against 0.84 for predicting none.", "properties": {}}, "warnings": ["This face's ending names its highest atoms, or an ionic crystal's highest cation, which needn't make up its whole outer plane.", "The pair was screened for reactions by a potential with no spin, which can miss this metal's."], "caution": "Some of these results are doubtful; see the notes after them.", "work_of_adhesion_J_per_m2": 5.1, "work_to_part_J_per_m2": 5.79, "work_to_part_before_sides_relax_J_per_m2": 6.02, "work_to_part_by_PET_MAD_J_per_m2": 5.2, "contact_angle_degrees": 0, "metal_surface_energy_J_per_m2": 2.55, "ceramic_surface_energy_mean_of_both_faces_J_per_m2": 2.87, "first_layer_above_highest_ceramic_atom_angstrom": 2.17, "first_layer_to_nearest_ceramic_atom": {"Co–Pt": {"least_angstrom": 2.36, "mean_angstrom": 2.48}, "Co–O": {"least_angstrom": 4.45, "mean_angstrom": 4.47}, "Co–Co": {"least_angstrom": 5.16, "mean_angstrom": 5.39}}, "in_the_top_angstrom_of_a_cell_of_the_bare_face": "1 Pt", "area_angstrom2": 47.9, "film_principal_strains": [0.006, 0.006], "angle_as_laid_between_film_shortest_in_plane_bond_and_face_shortest_repeat_degrees": 19.1, "k_mesh": [4, 4, 1], "crystals": ["PtCoO₂ is indexed in R-3m, with a = 2.811 Å, c = 17.763 Å, as DFT relaxed it. It started from the Materials Project's entry mp-19210, which PET-MAD relaxed first."], "structure_relaxed_by_PET_MAD": {"cell_angstrom": [[-7.028, 2.435, 0.0], [-5.623, -4.869, 0.0], [0.0, 0.0, 28.938]], "elements": ["Pt", "Pt", "Pt", "Pt", "Pt", "Pt", "Pt", "O", "O", "O", "O", "O", "O", "O", "Co", "Co", "Co", "Co", "Co", "Co", "Co", "O", "O", "O", "O", "O", "O", "O", "Pt", "Pt", "Pt", "Pt", "Pt", "Pt", "Pt", "O", "O", "O", "O", "O", "O", "O", "Co", "Co", "Co", "Co", "Co", "Co", "Co", "O", "O", "O", "O", "O", "O", "O", "Co", "Co", "Co", "Co", "Co", "Co", "Co", "Co", "Co", "Co", "Co", "Co", "Co", "Co", "Co", "Co", "Co", "Co", "Co", "Co", "Co", "Co", "Co", "Co", "Co", "Co", "Co", "Co", "Co", "Co", "Co", "Co", "Co", "Co", "Co", "Co"], "positions_angstrom": [[-8.552, -3.342, 15.43], [-6.946, -0.737, 15.427], [-5.747, -3.207, 15.425], [-4.203, -0.939, 15.427], [-9.72, -0.86, 15.429], [-1.414, -0.815, 15.393], [-5.661, 1.753, 15.427], [-8.448, -3.256, 13.315], [-7.023, -0.801, 13.319], [-5.638, -3.241, 13.318], [-4.218, -0.822, 13.319], [-9.827, -0.813, 13.315], [-1.408, -0.809, 13.286], [-5.632, 1.641, 13.314], [-9.844, -2.433, 12.348], [-8.433, 0.002, 12.346], [-7.035, -2.433, 12.356], [-5.625, 0.004, 12.356], [-4.22, -2.436, 12.356], [-2.817, -0.002, 12.346], [-7.034, 2.441, 12.345], [-4.224, 0.814, 11.384], [-8.434, -1.624, 11.384], [-7.036, -4.052, 11.382], [-5.625, -1.621, 11.39], [-11.246, -1.617, 11.383], [-2.815, -1.627, 11.383], [-7.026, 0.816, 11.382], [-4.217, 0.812, 9.377], [-8.434, -1.623, 9.377], [-7.028, -4.058, 9.377], [-5.623, -1.623, 9.377], [-11.245, -1.623, 9.377], [-2.811, -1.623, 9.377], [-7.028, 0.812, 9.377], [-4.214, 0.808, 7.394], [-8.431, -1.626, 7.394], [-7.025, -4.061, 7.394], [-5.619, -1.626, 7.394], [-11.242, -1.626, 7.394], [-2.808, -1.626, 7.394], [-7.025, 0.808, 7.394], [-8.43, -3.25, 6.388], [-7.024, -0.816, 6.388], [-5.619, -3.25, 6.388], [-4.213, -0.816, 6.388], [-9.836, -0.816, 6.388], [-1.402, -0.816, 6.388], [-5.619, 1.619, 6.388], [-9.836, -2.439, 5.5], [-8.43, -0.004, 5.5], [-7.024, -2.439, 5.5], [-5.619, -0.004, 5.5], [-4.213, -2.439, 5.5], [-2.807, -0.004, 5.5], [-7.024, 2.431, 5.5], [-12.687, 0.804, 17.52], [-10.751, 2.495, 17.6], [-14.483, -0.828, 17.607], [-10.378, 0.067, 17.597], [-8.474, 1.619, 17.725], [-12.201, -1.712, 17.602], [-15.112, 1.642, 17.594], [-13.206, 3.178, 17.595], [-16.904, -0.002, 17.503], [-13.11, -0.539, 19.492], [-11.31, 1.112, 19.489], [-9.407, 2.732, 19.531], [-10.8, -1.361, 19.48], [-8.97, 0.25, 19.528], [-7.04, 1.866, 19.528], [-15.51, 0.256, 19.48], [-13.642, 1.847, 19.489], [-11.759, 3.526, 19.479], [-12.689, 0.806, 21.435], [-10.815, 2.429, 21.435], [-14.563, -0.818, 21.435], [-10.346, -0.006, 21.435], [-8.472, 1.617, 21.435], [-12.221, -1.629, 21.435], [-15.032, 1.617, 21.435], [-13.158, 3.24, 21.435], [-16.906, -0.006, 21.435], [-13.158, -0.547, 23.438], [-11.284, 1.076, 23.438], [-9.409, 2.699, 23.438], [-10.815, -1.359, 23.438], [-8.941, 0.265, 23.438], [-7.066, 1.888, 23.438], [-15.5, 0.265, 23.438], [-13.626, 1.888, 23.438], [-11.752, 3.511, 23.438]]}, "structure_relaxed_by_DFT": {"cell_angstrom": [[-7.028, 2.435, 0.0], [-5.623, -4.869, 0.0], [0.0, 0.0, 28.938]], "elements": ["Pt", "Pt", "Pt", "Pt", "Pt", "Pt", "Pt", "O", "O", "O", "O", "O", "O", "O", "Co", "Co", "Co", "Co", "Co", "Co", "Co", "O", "O", "O", "O", "O", "O", "O", "Pt", "Pt", "Pt", "Pt", "Pt", "Pt", "Pt", "O", "O", "O", "O", "O", "O", "O", "Co", "Co", "Co", "Co", "Co", "Co", "Co", "O", "O", "O", "O", "O", "O", "O", "Co", "Co", "Co", "Co", "Co", "Co", "Co", "Co", "Co", "Co", "Co", "Co", "Co", "Co", "Co", "Co", "Co", "Co", "Co", "Co", "Co", "Co", "Co", "Co", "Co", "Co", "Co", "Co", "Co", "Co", "Co", "Co", "Co", "Co", "Co", "Co"], "positions_angstrom": [[-8.506, -3.293, 15.453], [-6.932, -0.734, 15.462], [-5.73, -3.201, 15.46], [-4.185, -0.934, 15.462], [-9.76, -0.856, 15.453], [-1.399, -0.81, 15.441], [-5.624, 1.706, 15.451], [-8.437, -3.254, 13.309], [-7.025, -0.807, 13.317], [-5.627, -3.244, 13.315], [-4.216, -0.816, 13.316], [-9.832, -0.809, 13.309], [-1.405, -0.81, 13.29], [-5.629, 1.631, 13.308], [-9.84, -2.434, 12.346], [-8.432, 0.002, 12.346], [-7.029, -2.434, 12.354], [-5.623, 0.002, 12.353], [-4.217, -2.434, 12.353], [-2.812, -0.002, 12.346], [-7.031, 2.438, 12.345], [-4.221, 0.812, 11.378], [-8.433, -1.624, 11.378], [-7.031, -4.053, 11.376], [-5.623, -1.622, 11.38], [-11.244, -1.619, 11.377], [-2.813, -1.625, 11.376], [-7.025, 0.814, 11.376], [-4.217, 0.812, 9.377], [-8.434, -1.623, 9.377], [-7.028, -4.058, 9.377], [-5.623, -1.623, 9.377], [-11.245, -1.623, 9.377], [-2.811, -1.623, 9.377], [-7.028, 0.812, 9.377], [-4.214, 0.808, 7.394], [-8.431, -1.626, 7.394], [-7.025, -4.061, 7.394], [-5.619, -1.626, 7.394], [-11.242, -1.626, 7.394], [-2.808, -1.626, 7.394], [-7.025, 0.808, 7.394], [-8.43, -3.25, 6.388], [-7.024, -0.816, 6.388], [-5.619, -3.25, 6.388], [-4.213, -0.816, 6.388], [-9.836, -0.816, 6.388], [-1.402, -0.816, 6.388], [-5.619, 1.619, 6.388], [-9.836, -2.439, 5.5], [-8.43, -0.004, 5.5], [-7.024, -2.439, 5.5], [-5.619, -0.004, 5.5], [-4.213, -2.439, 5.5], [-2.807, -0.004, 5.5], [-7.024, 2.431, 5.5], [-12.678, 0.808, 17.566], [-10.754, 2.55, 17.642], [-14.452, -0.848, 17.649], [-10.356, 0.104, 17.637], [-8.464, 1.623, 17.796], [-12.137, -1.724, 17.641], [-15.142, 1.61, 17.631], [-13.227, 3.18, 17.639], [-16.89, -0.0, 17.508], [-13.103, -0.542, 19.598], [-11.289, 1.115, 19.596], [-9.401, 2.716, 19.649], [-10.775, -1.345, 19.573], [-8.937, 0.258, 19.645], [-7.042, 1.888, 19.646], [-15.492, 0.245, 19.573], [-13.633, 1.861, 19.595], [-11.762, 3.535, 19.574], [-12.678, 0.81, 21.644], [-10.804, 2.434, 21.644], [-14.552, -0.813, 21.644], [-10.335, -0.001, 21.644], [-8.461, 1.622, 21.644], [-12.209, -1.624, 21.644], [-15.021, 1.622, 21.644], [-13.146, 3.245, 21.644], [-16.895, -0.001, 21.644], [-13.146, -0.542, 23.647], [-11.272, 1.081, 23.647], [-9.398, 2.704, 23.647], [-10.804, -1.354, 23.647], [-8.93, 0.269, 23.647], [-7.055, 1.892, 23.647], [-15.489, 0.269, 23.647], [-13.615, 1.892, 23.647], [-11.741, 3.516, 23.647]]}, "work_of_adhesion_is_capped": "The calculated work to part is larger than the metal's own work of cohesion, so the work of adhesion is the latter. The work to part is the interface's, and a margin of under about 0.1 J/m² doesn't settle which would break first.", "notes_on_the_results": {"known_limit": "There is no Hubbard U, and no spin unless the metal is a magnet, so the oxide's metal ions at the cut face may be poorly described. "}, "run_times": ["search of a film's placings with PET-MAD (92 atoms): 50 s on 16 vCPUs (AMD EPYC).", "r²SCAN+rVV10 relaxation of a slab, 5 runs (36 to 92 atoms): 72 to 1,075 s each on 16 vCPUs (AMD EPYC)."]}